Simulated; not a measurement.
{"formula": "Mg4Pd2InAl", "space_group": "P-6m2", "property": "Bader charges", "method": {"name": "r²SCAN, with Bader's analysis of the density", "program": "our DFT code", "known_error": "In our tests on over 100 crystals, our DFT code's and VASP's mean charges of an element differed by 0.01 e in the median, and by about 0.3 e at most, in perchlorates, where our DFT code's match a calculation with all the electrons."}, "notes": ["Sites are numbered by element in the order of the structure's list, and are given only where an element's atoms differ by 0.05 e or more.", "A Bader charge is not an oxidation state: in a salt it's usually smaller, and in an alloy it also counts how the atoms share the space.", "Our own script averages the atoms' charges, and gives any maximum of the density on a bond between two like atoms of a non-metal or metalloid to those atoms.", "Electrons between the atoms, as in an electride, count as an atom's unless the density has a maximum there."], "structure": {"cell": {"a": 4.528, "c": 8.536}, "sites": [["Mg", "2g", 0, 0, 0.3326], ["Mg", "2h", "1/3", "2/3", 0.1732], ["Pd", "1a", 0, 0, 0], ["Pd", "1d", "1/3", "2/3", 0.5], ["In", "1e", "2/3", "1/3", 0], ["Al", "1f", "2/3", "1/3", 0.5]], "relaxed_in": "r²SCAN", "starting_structure": "a calculated one from the Open Quantum Materials Database"}, "values": {"mean_charges_e": {"Mg": 1.48, "Pd": -3.11, "In": -0.36, "Al": 0.64}, "charges_of_unlike_sites_e": {"Pd1": -2.55, "Pd2": -3.67}, "mean_basin_volumes_Å3": {"Mg": 7.2, "Pd": 39.3, "In": 26.5, "Al": 17.8}}, "ground_state": {"method": "r²SCAN", "program": "our DFT code", "energy_above_hull_meV_per_atom": 54, "magnetic_order": "none"}, "run_times": {"this_property": ["Our DFT code, r²SCAN single point with Bader charges (8 atoms, 726 k-points): 41 s on 4 vCPUs (Intel Xeon)."]}}